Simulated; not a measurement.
{"title": "Dissociative adsorption, on bare Si(100), with buckled dimers (p(2×2)): SiMe₃(NMe₂) dissociates at its bond to NMe₂", "sort": "dissociative adsorption", "process": "Steps of this sort occur in an inhibitor's adsorption for area-selective deposition. These molecules and this surface are one of many combinations that were calculated for comparison, and need not be a working process.", "equation": "SiMe₃(NMe₂) → SiMe₃* + NMe₂*", "notation": "A star marks what is bound to the surface. Me is methyl and NMe₂ is dimethylamido.", "surface": "bare Si(100), with buckled dimers (p(2×2))", "molecules": ["SiMe₃(NMe₂), (dimethylamino)trimethylsilane (DMATMS)"], "series": [{"series": "on several surfaces: SiMe₃(NMe₂) dissociates at its bond to NMe₂", "what_changes": "the surface", "here": "bare Si(100), with buckled dimers (p(2×2))"}, {"series": "on bare Si(100), with buckled dimers (p(2×2)): SiMe₃L dissociates at its bond to L", "what_changes": "the ligand L", "here": "NMe₂"}, {"series": "on bare Si(100), with buckled dimers (p(2×2)): a precursor of Si dissociates at its bond to NMe₂", "what_changes": "the rest of the precursor", "here": "SiMe₃(NMe₂)"}], "method": {"slab": "The slab was cut from the bulk crystal, with 7 atomic layers and an H-capped back. The lowest 2 layers and their H are held. The cell has r²SCAN+rVV10's own lattice constants. The p(2×2) buckling stands in for the real face's closely related c(4×2). For this record DFT relaxed all but the 32 held atoms of the slab's 72 (Si₅₆H₁₆), in a periodic cell of 10.87 by 10.87 Å at 90° (1.18 nm²) that is 27.5 Å high.", "dft": "Plane-wave PAW DFT in our DFT code, with a cutoff of 510 eV (around which the plane waves fade out), a 2×2 mesh of k-points shifted from Γ by 0.5 and 0.5 of a step, Gaussian smearing of 0.01 eV and a dipole correction. Each gas is one molecule in a box, at the same cutoff. Structures were converged on r²SCAN+rVV10's own forces, to 0.03 eV/Å unless a doubt says otherwise, by our optimiser, in which a learned potential only chooses the next point. Each energy is then a single point with a search for lower electronic states, magnetic ones included. The values in HSE06-D3(BJ), rev-vdW-DF2 and RPBE are such single points on r²SCAN+rVV10's structures, and not those methods' own minima or saddles. RPBE has no dispersion term, so can put a state that dispersion binds, as it does a large adsorbed molecule, far too high.", "search": "Paths were searched with the potential PET-MAD (PET-MAD-S 1.6, learned from r²SCAN without spin), with D3(BJ) added. From 4 choices of reacting atoms it relaxed 224 poses with the bonds half made, tried to climb from 32 of them to saddles, and drove the bonds from 20 other starts, and found 38 paths, repeats included. The choices were of these sorts: with the molecule's Si brought to a Si atom bonded to three Si, and its N to a Si atom bonded to three Si, across the bond between those; with the molecule's Si brought to a Si atom bonded to three Si, and its N to a Si atom bonded to three Si. A second learned potential made 163 further searches for saddles and relaxed 200 poses of the adsorbed gas. The path that is given began as the second potential's proposal. 7 of the lowest paths were then tried in DFT. The record gives one that runs downhill from the gas if there is one, and otherwise the lowest, preferring those without side reactions. Each saddle has a negative curvature in DFT, and was followed down on both sides. A lower path, or another reaction altogether, may exist. Any barrier between the gas and the path's start wasn't searched for in DFT.", "zero_point_terms": "They are harmonic, from the vibrations of 13 atoms at and around the reacting bonds, with all the others held. Each is for r²SCAN+rVV10's own states, and needn't suit a method whose value is between others. None is given for a value whose free molecule isn't wholly among those atoms.", "warnings": "The optimiser's points go through the program's interface for dynamics, which can warn of a trajectory's energy whenever the search jumps to an unrelated structure. A real change of electronic state at a given structure shows against its single point, and is then listed as a doubt."}, "known_errors": ["This sort of step missed our check against measurements. Against 2 measured activation energies of water's and methanol's sticking on Si(001), with zero-point terms added, r²SCAN+rVV10 was off by 0.45 eV on average (123% of their mean size), and too low in each. On the same structures the error was 0.27 eV (74%) in HSE06-D3(BJ), 0.33 eV (92%) in rev-vdW-DF2, 0.15 eV (40%) in RPBE. An apparent activation energy of sticking is only a rough measure of the saddle's energy from the gas. No precursor was checked.", "In 97 random steps of this kind, searched with one potential, a second search with twice the tries found a path more than 0.1 eV lower, or one with no barrier, in 16, where barriers averaged 0.9 eV. Three slower ones hadn't ended, and neither search can find a mechanism that wasn't among its routes.", "On our structures, mostly of non-metals, VASP's single points repeated 133 of r²SCAN+rVV10's barriers to 0.008 eV on average (1% of their mean size), and 159 reaction energies to 0.012 eV (1%). A finer k-mesh moved such values by under 0.01 eV on average (under 1%), and by 0.17 eV at most.", "Energies are electronic ones, extrapolated to no smearing, with no zero-point, thermal or entropy terms and no spin–orbit coupling. They hold for this slab and coverage, and the slab's size wasn't varied for this case."], "reacting_bonds": {"site_and_mechanism": "with the molecule's Si brought to a Si atom bonded to three Si, and its N to a Si atom bonded to three Si, across the bond between those", "bonds_to_form": ["Si73–Si50", "N87–Si53"], "bonds_to_break": ["Si73–N87"], "bonds_free_to_break_or_stay": ["Si50–Si53"]}, "outcome": "One saddle was found on the path.", "values": [{"quantity": "barrier", "definition": "The energy of the saddle less that of the path's start.", "eV": {"r²SCAN+rVV10": 0.83, "HSE06-D3(BJ)": 0.9, "rev-vdW-DF2": 0.78, "RPBE": 0.63}, "agreement": "The slab's 3 methods with dispersion span 0.12 eV, or 14% of r²SCAN+rVV10's value.", "zero_point_term_to_add_eV": {"r²SCAN+rVV10": -0.02}}, {"quantity": "saddle's energy from the gas", "definition": "The energy of the saddle less that of the reactants apart. It's negative where the saddle lies below the gas's level.", "eV": {"r²SCAN+rVV10": -0.86, "HSE06-D3(BJ)": -0.96, "rev-vdW-DF2": -0.76, "RPBE": 0.44}, "agreement": "The slab's 3 methods with dispersion agree on the sign, and span 0.20 eV, or 23% of r²SCAN+rVV10's value. RPBE, without dispersion, has the opposite sign to r²SCAN+rVV10."}, {"quantity": "reverse barrier", "definition": "The energy of the saddle less that of the path's end.", "eV": {"r²SCAN+rVV10": 1.66, "HSE06-D3(BJ)": 1.77, "rev-vdW-DF2": 1.58, "RPBE": 1.66}, "agreement": "The slab's 3 methods with dispersion span 0.19 eV, or 11% of r²SCAN+rVV10's value.", "zero_point_term_to_add_eV": {"r²SCAN+rVV10": -0.03}}, {"quantity": "adsorption energy", "definition": "The energy of the path's start less that of the reactants apart. It's negative where the gas binds. In that state Si53–N87 formed already, though none of the step's bonds has parted. Only places near the reacting sites were searched.", "eV": {"r²SCAN+rVV10": -1.7, "HSE06-D3(BJ)": -1.87, "rev-vdW-DF2": -1.54, "RPBE": -0.19}, "agreement": "The slab's 3 methods with dispersion agree on the sign, and span 0.33 eV, or 19% of r²SCAN+rVV10's value. RPBE, without dispersion, has the same sign as r²SCAN+rVV10."}, {"quantity": "reaction energy", "definition": "The energy of the path's end less that of the reactants apart. It's negative where the step releases energy. The product is the minimum in which this path ends, and may not be the lowest.", "eV": {"r²SCAN+rVV10": -2.53, "HSE06-D3(BJ)": -2.73, "rev-vdW-DF2": -2.34, "RPBE": -1.23}, "agreement": "The slab's 3 methods with dispersion agree on the sign, and span 0.39 eV, or 15% of r²SCAN+rVV10's value. RPBE, without dispersion, has the same sign as r²SCAN+rVV10."}], "notes": ["A separate search over sites and conformers found no product of this equation alone that lies more than 0.05 eV below this path's.", "No rate is given, since the barrier or the vibrations that were calculated don't support one.", "HSE06-D3(BJ)'s values are less sure, since the program warned of the surface before the step, the path's start, the saddle and the path's end (dispersion reference change)."], "states": {"about": "All of these are r²SCAN+rVV10's, unless a key names another method. An atom's number is its place in the cell, and a bonded neighbour is any atom within about 1.3 times the sum of the covalent radii, which at a saddle can be a mere contact. Energies count from the surface before the step, with any arriving gas far away. An imaginary wavenumber is from DFT's curvature along a direction that the optimiser's model gave, so its size is a lower limit. Bader's charges are left out where their basins were doubtful, and on a slab with covalent bonds between like atoms, where their signs can mislead. Löwdin's are on another scale, and are too positive by the electrons that their orbitals miss, as their mean shows. A slab's gap and edges are those of the whole thin slab at its k-points, surface states and underside included, so they aren't the material's own. Those points omit Γ, so they can overstate even the slab's gap, and serve only to compare states. Where a molecule has no bound empty level, its LUMO is a state of its box. The dipole is the whole cell's, and is positive where its positive end is on top.", "in_order": [{"state": "the surface before the step", "is": "a minimum", "lengths_Å": {"Si50–Si53": 2.34}, "bonded_neighbours_Å": {"Si50": "Si53 2.34, Si42 2.38, Si41 2.38", "Si53": "Si45 2.33, Si44 2.33, Si50 2.34"}, "loewdin_charges_e": {"Si50": -0.12, "Si53": 0.24, "mean of all atoms": 0.04}, "gap_eV": {"r²SCAN+rVV10": 0.45, "HSE06-D3(BJ)": 0.81}, "band_edges_from_the_vacuum_eV": {"r²SCAN+rVV10": {"highest_filled": -5.35, "lowest_empty": -4.9}, "HSE06-D3(BJ)": {"highest_filled": -5.51, "lowest_empty": -4.7}}, "dipole_e_Å": -0.23}, {"state": "the arriving gas", "is": "a molecule of SiC₅H₁₅N", "lengths_Å": {"Si73–N87": 1.73}, "bonded_neighbours_Å": {"Si73": "N87 1.73, C78 1.87, C74 1.87, C82 1.88", "N87": "C88 1.45, C86 1.45, Si73 1.73"}, "loewdin_charges_e": {"Si73": 1.33, "N87": -0.48, "mean of all atoms": 0.03}, "homo_lumo_gap_eV": {"r²SCAN+rVV10": 4.76, "HSE06-D3(BJ)": 5.12}}, {"state": "the path's start", "is": "a minimum", "energy_eV": -1.7, "lengths_Å": {"Si73–Si50": 3.72, "N87–Si53": 2.0, "Si73–N87": 1.86, "Si50–Si53": 2.46}, "bonded_neighbours_Å": {"Si50": "Si42 2.38, Si41 2.38, Si53 2.46", "Si53": "N87 2.00, Si44 2.38, Si45 2.38, Si50 2.46", "Si73": "C78 1.85, C74 1.86, C82 1.87, N87 1.86", "N87": "C88 1.50, C86 1.50, Si73 1.86, Si53 2.00"}, "loewdin_charges_e": {"Si50": -0.23, "Si53": 0.32, "Si73": 1.28, "N87": -0.36, "mean of all atoms": 0.04}, "gap_eV": {"r²SCAN+rVV10": 0.51, "HSE06-D3(BJ)": 0.86}, "dipole_e_Å": 0.69}, {"state": "the saddle", "is": "a saddle", "energy_eV": -0.86, "lengths_Å": {"Si73–Si50": 2.66, "N87–Si53": 1.85, "Si73–N87": 2.32, "Si50–Si53": 2.35}, "angles_deg": {"N87–Si73–Si50": 77, "Si53–Si50–Si73": 83, "Si73–N87–Si53": 105, "Si50–Si53–N87": 94}, "imaginary_wavenumber_per_cm": 147, "bonded_neighbours_Å": {"Si50": "Si53 2.35, Si41 2.36, Si42 2.37, Si73 2.66", "Si53": "N87 1.85, Si50 2.35, Si44 2.37, Si45 2.37", "Si73": "C74 1.88, C82 1.90, C78 1.90, N87 2.32, Si50 2.66", "N87": "C86 1.48, C88 1.48, Si53 1.85, Si73 2.32"}, "loewdin_charges_e": {"Si50": -0.13, "Si53": 0.39, "Si73": 1.07, "N87": -0.37, "mean of all atoms": 0.04}, "gap_eV": {"r²SCAN+rVV10": 0.55, "HSE06-D3(BJ)": 0.92}, "dipole_e_Å": 0.29}, {"state": "the path's end", "is": "a minimum", "energy_eV": -2.53, "lengths_Å": {"Si73–Si50": 2.36, "N87–Si53": 1.73, "Si73–N87": 4.17, "Si50–Si53": 2.44}, "bonded_neighbours_Å": {"Si50": "Si73 2.36, Si42 2.36, Si41 2.37, Si53 2.44", "Si53": "N87 1.73, Si44 2.36, Si45 2.39, Si50 2.44", "Si73": "C82 1.87, C74 1.88, C78 1.88, Si50 2.36", "N87": "C86 1.45, C88 1.45, Si53 1.73"}, "loewdin_charges_e": {"Si50": -0.04, "Si53": 0.51, "Si73": 0.98, "N87": -0.44, "mean of all atoms": 0.04}, "gap_eV": {"r²SCAN+rVV10": 0.58, "HSE06-D3(BJ)": 0.96}, "dipole_e_Å": 0.26}]}, "structures": {"about": "Positions in Å of the reacting groups and the atoms that hold them, with the vacuum along +z. The slab is periodic in its plane, so two bonded atoms may be printed a cell apart. The minima and saddles are r²SCAN+rVV10's.", "the path's start": "Si41 4.25 6.81 13.78; Si42 6.79 9.35 13.76; Si44 6.66 4.13 13.77; Si45 9.45 6.92 13.77; Si50 5.89 7.72 15.24; Si53 7.59 5.98 14.94; Si73 7.37 6.01 18.19; C74 7.82 7.81 18.28; H75 7.91 8.28 17.31; H76 7.04 8.34 18.83; H77 8.76 7.95 18.81; C78 5.56 5.61 18.10; H79 5.03 6.18 17.34; H80 5.13 5.87 19.07; H81 5.38 4.55 17.93; C82 8.06 5.13 19.69; H83 7.79 4.08 19.74; H84 7.61 5.61 20.57; H85 9.14 5.22 19.80; C86 9.71 5.59 16.85; N87 8.25 5.29 16.71; C88 8.12 3.80 16.75; H89 9.88 6.67 16.88; H90 10.25 5.17 16.00; H91 10.09 5.12 17.76; H92 7.08 3.51 16.75; H93 8.63 3.42 17.64; H94 8.62 3.38 15.87", "the saddle": "Si41 4.20 6.77 13.72; Si42 6.80 9.38 13.78; Si44 6.67 4.12 13.76; Si45 9.48 6.91 13.79; Si50 5.95 7.59 15.09; Si53 7.62 5.96 14.91; Si73 6.05 6.95 17.67; C74 6.73 8.64 18.14; H75 7.63 8.92 17.59; H76 5.97 9.39 17.90; H77 6.96 8.70 19.21; C78 4.15 6.90 17.62; H79 3.74 7.78 17.12; H80 3.74 6.82 18.63; H81 3.80 6.02 17.07; C82 6.28 5.86 19.21; H83 5.84 4.87 19.09; H84 5.71 6.37 19.99; H85 7.30 5.75 19.57; C86 8.99 6.34 17.29; N87 7.78 5.71 16.74; C88 7.80 4.29 17.13; H89 9.05 7.39 17.00; H90 9.89 5.84 16.93; H91 8.97 6.28 18.38; H92 6.85 3.81 16.92; H93 8.01 4.20 18.20; H94 8.59 3.76 16.59", "the path's end": "Si41 4.20 6.76 13.73; Si42 6.84 9.40 13.72; Si44 6.67 4.12 13.76; Si45 9.45 6.89 13.77; Si50 5.99 7.62 15.02; Si53 7.68 5.87 15.00; Si73 5.19 8.37 17.10; C74 6.41 9.57 17.89; H75 7.39 9.13 18.09; H76 6.56 10.44 17.24; H77 6.01 9.93 18.84; C78 3.60 9.32 16.80; H79 3.80 10.16 16.12; H80 3.21 9.74 17.73; H81 2.82 8.70 16.35; C82 4.86 6.87 18.17; H83 4.08 6.25 17.74; H84 4.54 7.17 19.17; H85 5.75 6.25 18.27; C86 8.56 6.31 17.58; N87 8.04 5.36 16.61; C88 8.33 3.99 16.98; H89 8.33 7.33 17.28; H90 9.66 6.24 17.67; H91 8.13 6.13 18.57; H92 7.93 3.30 16.23; H93 7.86 3.74 17.94; H94 9.41 3.81 17.07"}, "run_times": ["search for the step's paths with the learned potential PET-MAD and D3(BJ) (94 atoms): 2,946 s on 16 vCPUs (AMD EPYC).", "first guesses at the step's saddles with the learned potential PET-MAD and D3(BJ) (94 atoms): 458 s on 16 vCPUs (AMD EPYC).", "searches for saddles and their ends with a learned potential, and not DFT, 3 runs (94 atoms): 25 to 196 s each on one shared H100.", "turning groups about their bonds, with no energies: 2 s on 4 vCPUs (Intel Xeon).", "relaxations with a learned potential, and not DFT, 2 runs (94 atoms): 14 to 26 s each on one shared H100.", "checks of the proposed structures with the learned potential PET-MAD and D3(BJ), 2 runs (94 atoms): 32 to 209 s each on 8 vCPUs (AMD EPYC, Intel Xeon).", "r²SCAN+rVV10 relaxation in our DFT code, with the learned potential PET-MAD choosing the steps, 9 runs (72 to 94 atoms): 38 to 105 s each on 16 vCPUs (AMD EPYC).", "r²SCAN+rVV10 single point in our DFT code, with a search for lower electronic states, 12 runs (72 to 94 atoms): 53 to 179 s each on 16 vCPUs (AMD EPYC, Intel Xeon).", "r²SCAN+rVV10 relaxation of a molecule in our DFT code, with the learned potential PET-MAD choosing the steps (22 atoms): 36 s on 8 vCPUs (AMD EPYC).", "r²SCAN+rVV10 single point of a molecule in our DFT code, with a search for lower electronic states (22 atoms): 35 s on 8 vCPUs (AMD EPYC).", "r²SCAN+rVV10 search for saddles and their ends in our DFT code, with the learned potential PET-MAD choosing the steps (94 atoms): 1,411 s on 16 vCPUs (Intel Xeon).", "search for the lowest product with the learned potential PET-MAD and D3(BJ) (94 atoms): 361 s on 16 vCPUs (AMD EPYC).", "rev-vdW-DF2 single point of a molecule in our DFT code, with a search for lower electronic states (22 atoms): 20 s on 8 vCPUs (AMD EPYC).", "RPBE single point of a molecule in our DFT code, with a search for lower electronic states (22 atoms): 12 s on 8 vCPUs (AMD EPYC).", "HSE06-D3(BJ) single point of a molecule in our DFT code, with a search for lower electronic states (22 atoms): 12 s on one H200.", "rev-vdW-DF2 single point in our DFT code, with a search for lower electronic states (72 atoms): 59 s on 16 vCPUs (AMD EPYC).", "RPBE single point in our DFT code, with a search for lower electronic states (72 atoms): 63 s on 16 vCPUs (Intel Xeon).", "HSE06-D3(BJ) single point in our DFT code, with a search for lower electronic states (72 atoms): 13 s on one H200.", "rev-vdW-DF2 single points on 3 structures in our DFT code, with a search for lower electronic states (94 atoms): 268 s on 16 vCPUs (Intel Xeon).", "RPBE single points on 3 structures in our DFT code, with a search for lower electronic states (94 atoms): 543 s on 16 vCPUs (Intel Xeon).", "HSE06-D3(BJ) single points on 3 structures in our DFT code, with a search for lower electronic states (94 atoms): 39 s on one H200.", "r²SCAN+rVV10 force constants by finite differences in our DFT code, 4 runs (72 to 94 atoms): 302 to 751 s each on 16 vCPUs (AMD EPYC).", "r²SCAN+rVV10 force constants by finite differences in our DFT code (22 atoms): 260 s on 8 vCPUs (AMD EPYC)."]}